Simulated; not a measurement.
{"formula": "Zr6VAs2", "space_group": "P-62m", "property": "altermagnetism and spin splitting", "method": {"name": "r²SCAN", "program": "dft", "known_error": "Its classing of a given order agreed with a second analysis for all 137 antiferromagnets in our tests, so it is as sure as the calculated order and structure."}, "caution": "The crystal's structure or ground state is in some doubt; see the notes after the results.", "values": {"is_altermagnet": false, "largest_spin_moment_within_a_sphere_μB": 0.72}, "structure": {"cell": {"a": 7.455, "c": 3.739}, "sites": [["Zr", "3f", 0.4144, 0, 0], ["Zr", "3g", 0.7502, 0, 0.5], ["V", "1a", 0, 0, 0], ["As", "2d", "1/3", "2/3", 0.5]], "relaxed_in": "r²SCAN", "starting_structure": "a calculated one from the Open Quantum Materials Database"}, "ground_state": {"method": "r²SCAN", "program": "dft", "energy_above_hull_meV_per_atom": 84, "magnetic_order": "antiferromagnetic", "kind_of_order_is_decided_in_this_method": false}, "notes_on_the_results": {"notes": ["In the calculated order, spins are opposed in all of the V–V pairs at 3.74 Å. The real crystal's pattern can be another.", "It isn't an altermagnet, since a translation takes one spin's atoms to the other's, which makes the two spins' bands the same at every k-point. None of the orders that were searched is one.", "The remaining notes are on the crystal's structure and ground state.", "The magnetic order is undecided, since the lowest states are too close to rank with confidence. DFT often gives a metal weak moments that the real one lacks, so this one's may not be real."]}}